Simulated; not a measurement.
{"what": "The passage of one Cr atom through graphene with no defect, at 2% biaxial tension.", "series": ["Metals through graphene with no defect, at 2% biaxial tension (the metal changes)", "Cr through graphene with no defect, under biaxial tension (the strain changes)"], "method": "Plane-wave PAW DFT in our DFT code, with a smooth cutoff about 480 eV, Gaussian smearing of 0.05 eV, a dipole correction and a search for lower electronic states at each minimum and top. Structures, and every value that names no other method, are from r²SCAN+rVV10 on a shifted 2×2 k-mesh, at its own lattice constant. The values of HSE06+rVV10, rev-vdW-DF2, RPBE are single points at those structures, and not their own minima or saddles. HSE06's rVV10 has our DFT code's own fitted damping. RPBE has no dispersion. Each value under energies includes the change that r²SCAN+rVV10 gave on a shifted 4×4 k-mesh. The periodic cell is neutral, with one guest, and the sheet free-standing, with no substrate, metal film or field. Energies are static, with no zero-point or thermal terms, and with collinear spin and no spin–orbit coupling.", "search": "The learned potential PET-MAD-S 1.6 proposed the structures: it dropped the atom on up to ten spots of each face (or of one, where they're alike) and put it at 16 random places in the sheet, all within 2.3 Å of the cell's middle, and relaxed 5 ways through, of which 1 had its minima relaxed in DFT. The minima and tops given here were then relaxed in r²SCAN+rVV10, with every atom free and the cell fixed, the tops by a climbing elastic band. The atom was also dropped on any of the usual sites that those lacked in r²SCAN+rVV10 itself. The path is the lowest over all those hops, which may be joined through copies by symmetry. Hops that looked far lower than the highest weren't climbed. No path was tried on which the atom stays behind in place of one of the sheet's, so a lower route may exist. The landings and the path were chosen on the coarser k-mesh. In choosing the deepest minimum, one more within 0.15 eV of the lowest was also compared on the finer one.", "lab_check": "The barriers are unchecked, as we found no measured one for a metal's passage through a known opening. Against related measurements, mostly on supported sheets or bulk crystals, r²SCAN+rVV10 missed two of our marks. Taking a top under the free atom's energy plus 0.3 eV as passable, it gave 4 of 5 reported outcomes (3 of them inferred with DFT's help), but not the only one that was blocked, Au at bilayer silica. For K on graphene it gave a binding 46% (0.46 eV) stronger, and a height just over 7% lower, than those on graphite, against marks of 25% and 7%. It met our marks on 6 bond lengths in graphene's holes (1.2% off on average; 4 are EXAFS fits of N-doped carbon powders) and on adatoms' sites and magnetism (5 of 6 right, but not Co's site).", "known_errors": "The search can miss a lower path or minimum. A second one, with other random starts and twice the effort, moved 5 of 58 random cases' barriers by over 0.1 eV: one down by 0.4 eV (53%), and four up by 8 to 14%. Another learned potential led DFT to a barrier over 0.1 eV lower in 2 of 27 (by 4 to 5%), and to such a deeper minimum in 1 of 28 (by 7% of its binding). Cells about twice as large moved 10 barriers by 0.05 eV on average (1.5% of their mean, but 45% of the smallest), and their binding energies by up to 7%, though the cases that depend most on the k-mesh weren't among them. In 4 cases VASP, on the same structures, differed by up to 0.02 eV in the barrier (at most 8%) and up to 0.13 eV in the binding energy (29% of that one).", "definitions": "A minimum counts if the guest has pulled none of the sheet's atoms from its place, or else only where no other was found. A landing is the lowest such one that an atom dropped from that side relaxed into, which can lie within the sheet, or at which the proposed paths stopped at over 0.5 Å from the middle on that side, if the way from there has the same top. A barrier is the path's top over that landing, so it leaves out the energy to get away again afterwards. The binding energy is the free atom's and the empty sheet's, less that of the deepest minimum that counts, which needn't lie on the path. A height is over the sheet's middle plane, as that lies about the atom. The solid metal is antiferromagnetic bcc Cr.", "empty_sheet": {"cell": "C72", "unstrained_lattice_constant_A": 2.455, "faces_are_alike": true, "widest_straight_channel_radius_to_the_nuclei_A": 1.45, "buckling_A": 0.0, "cell_moment_muB": {"r²SCAN+rVV10": 0.0, "HSE06+rVV10": 0.0, "rev-vdW-DF2": 0.0, "RPBE": 0.0}, "work_function_of_the_upper_face_eV": 4.44}, "free_atom_moment_muB": {"r²SCAN+rVV10": 6.0, "HSE06+rVV10": 6.0, "rev-vdW-DF2": 6.0, "RPBE": 6.0}, "outcome": "In r²SCAN+rVV10 the cell's moment is 6 μB at the upper landing and 2 at the top, so the barrier assumes that the spin changes freely on the way.", "energies": {"barrier_from_above_eV": {"r²SCAN+rVV10": 7.64, "HSE06+rVV10": 8.33, "rev-vdW-DF2": 7.0, "RPBE": 7.15}, "binding_energy_eV": {"r²SCAN+rVV10": 0.5, "HSE06+rVV10": 0.33, "rev-vdW-DF2": 0.5, "RPBE": 0.04}, "top_over_the_free_atom_eV": {"r²SCAN+rVV10": 7.13, "HSE06+rVV10": 8.0, "rev-vdW-DF2": 6.5, "RPBE": 7.11}, "deepest_minimum_over_the_solid_metal_eV": {"r²SCAN+rVV10": 3.25}, "top_over_the_solid_metal_eV": {"r²SCAN+rVV10": 10.88}}, "agreement": {"barrier_from_above": "The 4 functionals span 1.33 eV (17% of r²SCAN+rVV10's value), and agree on the sign.", "binding_energy": "The 4 functionals span 0.46 eV (92% of r²SCAN+rVV10's value), and agree on the sign.", "top_over_the_free_atom": "The 4 functionals span 1.50 eV (21% of r²SCAN+rVV10's value), and agree on the sign."}, "rates": {"about": "log₁₀ of the passages a second of an atom at the upper landing, by Arrhenius's law with an assumed, and not calculated, attempt frequency of 10¹³ per second. It leaves out getting away on the far side, and the atom's leaving by easier ways.", "at_100_C": {"r²SCAN+rVV10": -90.2, "HSE06+rVV10": -99.5, "rev-vdW-DF2": -81.5, "RPBE": -83.6, "spread_in_decades": 18.0}, "at_400_C": {"r²SCAN+rVV10": -44.2, "HSE06+rVV10": -49.4, "rev-vdW-DF2": -39.4, "RPBE": -40.5, "spread_in_decades": 10.0}}, "landing_from_above": {"height_A": 2.3, "nearest_neighbours_A": {"C": [2.39, 2.41]}, "guest_hirshfeld_moment_muB": 5.33, "guest_bader_charge_e": 0.33, "largest_move_of_a_sheet_atom_A": 0.03, "cell_moment_muB": {"r²SCAN+rVV10": 5.99, "HSE06+rVV10": 5.98, "rev-vdW-DF2": 5.96, "RPBE": 5.94}, "about_the_moments": "On the finer k-mesh r²SCAN+rVV10 gives the cell 5.65 μB, so these moments, and the splitting of any levels, come partly from the coarser one.", "work_function_of_the_upper_face_eV": 4.11}, "top_of_the_path": {"height_A": 0.25, "nearest_neighbours_A": {"C": [1.87, 1.91, 1.92, 1.99, 2.27, 2.31]}, "guest_hirshfeld_moment_muB": 2.43, "guest_bader_charge_e": 1.33, "sheet_bonds_opened": ["C–C from 1.45 to 2.94 Å", "C–C from 1.45 to 3.18 Å"], "largest_move_of_a_sheet_atom_A": 1.88, "cell_moment_muB": {"r²SCAN+rVV10": 2.0, "HSE06+rVV10": 2.0, "rev-vdW-DF2": 2.0, "RPBE": 2.0}, "work_function_of_the_upper_face_eV": 4.6, "energy_of_bending_the_sheet_alone_eV": 12.68}, "path": {"about": "From above to below, in r²SCAN+rVV10, without the finer mesh. Energies count from the landing from above, and the images' include the smearing's entropy.", "steps": [{"minimum_eV": 0.0, "height_A": 2.3, "nearest_neighbours_A": {"C": [2.39, 2.41]}}, {"hop": "not climbed, as it looked far lower than the highest"}, {"minimum_eV": 0.03, "height_A": 2.12, "nearest_neighbours_A": {"C": [2.56, 2.57, 2.57, 2.57, 2.58, 2.58]}}, {"hop": "climbed", "top_eV": 7.62, "images_height_A": [2.12, 1.68, 1.09, 0.25, -0.95, -1.36, -1.85, -2.3, -2.12], "images_eV": [0.02, 1.84, 5.35, 7.62, 6.36, 5.16, 1.01, 0.0, 0.02], "images_cell_moment_muB": [5.7, 4.0, 2.0, 2.0, 2.0, 4.0, 5.3, 6.0, 5.7]}, {"minimum_eV": 0.03, "height_A": -2.12, "nearest_neighbours_A": {"C": [2.56, 2.57, 2.57, 2.57, 2.58, 2.58]}}, {"hop": "not climbed, as it looked far lower than the highest"}, {"minimum_eV": 0.0, "height_A": -2.3, "nearest_neighbours_A": {"C": [2.39, 2.41]}}]}, "structures": {"about": "Cartesian positions in Å, from r²SCAN+rVV10, of the guest and of 24 of the sheet's atoms about its way.", "cell": [[15.023, 0.0, 0.0], [-7.512, 13.01, 0.0], [0.0, 0.0, 14.0]], "empty": ["C 0.00 1.45 0.00", "C 1.25 0.72 0.00", "C -1.25 3.61 0.00", "C 0.00 2.89 0.00", "C 2.50 -2.89 0.00", "C 1.25 -0.72 0.00", "C 2.50 -1.45 0.00", "C 2.50 1.45 0.00", "C 3.76 0.72 0.00", "C 1.25 3.61 0.00", "C 2.50 2.89 0.00", "C 3.76 -0.72 0.00", "C -3.76 0.72 0.00", "C -2.50 -2.89 0.00", "C -1.25 -3.61 0.00", "C -3.76 -0.72 0.00", "C -2.50 -1.45 0.00", "C -2.50 1.45 0.00", "C -1.25 0.72 0.00", "C -2.50 2.89 0.00", "C 0.00 -2.89 0.00", "C 1.25 -3.61 0.00", "C -1.25 -0.72 0.00", "C 0.00 -1.45 0.00"], "landing_from_above": ["Cr -1.86 -1.05 2.31", "C 0.00 1.45 0.00", "C 1.25 0.72 0.00", "C -1.25 3.62 0.00", "C 0.00 2.89 0.00", "C 2.51 -2.89 0.00", "C 1.26 -0.72 0.00", "C 2.51 -1.45 0.00", "C 2.50 1.45 0.00", "C 3.76 0.72 0.00", "C 1.25 3.62 0.00", "C 2.50 2.89 0.00", "C 3.76 -0.72 0.00", "C -3.76 0.73 0.00", "C -2.51 -2.90 0.00", "C -1.25 -3.62 0.00", "C -3.77 -0.72 0.00", "C -2.51 -1.45 0.02", "C -2.51 1.45 0.00", "C -1.25 0.73 0.00", "C -2.50 2.89 0.00", "C 0.00 -2.90 0.00", "C 1.25 -3.62 0.00", "C -1.25 -0.72 0.03", "C 0.01 -1.45 0.00"], "top_of_the_path": ["Cr -0.61 -0.12 0.56", "C 0.16 1.48 -0.14", "C 1.36 0.75 -0.28", "C -1.24 3.58 0.15", "C 0.05 2.88 -0.01", "C 2.56 -2.91 -0.19", "C 1.37 -0.76 -0.35", "C 2.60 -1.47 -0.24", "C 2.59 1.46 -0.20", "C 3.82 0.72 -0.20", "C 1.30 3.62 -0.08", "C 2.55 2.90 -0.14", "C 3.83 -0.73 -0.20", "C -3.87 0.73 0.22", "C -2.50 -2.88 0.26", "C -1.23 -3.58 0.06", "C -3.85 -0.71 0.21", "C -2.66 -1.44 0.64", "C -2.72 1.48 0.67", "C -2.05 0.72 1.65", "C -2.52 2.89 0.29", "C 0.07 -2.91 -0.16", "C 1.31 -3.64 -0.15", "C -2.07 -0.65 1.69", "C 0.17 -1.53 -0.39"]}, "run_times": ["relaxation with r²SCAN+rVV10 in our DFT code (2 atoms): 4 s on 8 vCPUs (AMD EPYC).", "starting structures, relaxed by the learned potential PET-MAD-S 1.6 (72 atoms): 87 s on 4 vCPUs (AMD EPYC).", "r²SCAN+rVV10 relaxations in our DFT code, with searches for lower electronic states, 6 runs (72 to 73 atoms): 101 to 526 s each on 16 vCPUs (AMD EPYC, Intel Xeon).", "a search for resting places and paths, by the learned potential PET-MAD-S 1.6 (73 atoms): 723 s on 8 vCPUs (AMD EPYC).", "r²SCAN+rVV10 climbing elastic band in our DFT code, with a search for lower electronic states at its top (73 atoms): 2,451 s on 16 vCPUs (Intel Xeon).", "single points in our DFT code, with searches for lower electronic states, by r²SCAN+rVV10, rev-vdW-DF2, RPBE, 5 runs (1 to 73 atoms): 35 to 1,309 s each on 16 vCPUs (AMD EPYC, AMD EPYC 9755, Intel Xeon).", "HSE06+rVV10 single point in our DFT code, started from r²SCAN+rVV10's, with searches for lower electronic states, 3 runs (72 to 73 atoms): 27 to 36 s each on one H100.", "single points in our DFT code, with searches for lower electronic states, by r²SCAN+rVV10 (72 atoms): 406 s on 16 vCPUs (Intel Xeon).", "HSE06+rVV10 single point in our DFT code, started from r²SCAN+rVV10's, with searches for lower electronic states (1 atoms): 17 s on one H200.", "r²SCAN+rVV10 relaxation of the solid metal in our DFT code (2 atoms): 10 s on 8 vCPUs (AMD EPYC)."]}